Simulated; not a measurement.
{"formula": "ZrTi3", "space_group": "Pmmn", "property": "electric field gradients and quadrupole couplings", "method": {"name": "r²SCAN", "program": "dft", "known_error": "In our tests on 74 crystals, 83 quadrupole couplings of various elements lay typically 10% from the measured ones, and within 25% four times in five, though small ones can be far off."}, "notes": ["The gradients are for atoms at rest. Vzz is the tensor's principal value of largest size. A coupling is the size of eQVzz/h, for the isotope's tabulated quadrupole moment Q (Stone, IAEA, INDC(NDS)-0833, 2021). A site's number counts its element's sites in the structure's order."], "caution": "Some of these results are doubtful; see the notes after them.", "values": {"sites": {"Zr": {"Vzz_1e21_V_per_m2": 4.68, "asymmetry": 0.07, "isotope": "91Zr", "quadrupole_coupling_size_MHz": 19.9, "highest_NQR_line_MHz": 5.97}, "Ti1": {"Vzz_1e21_V_per_m2": 1.63, "asymmetry": 0.43, "Vzz_axis": "along a", "isotope": "49Ti", "quadrupole_coupling_size_MHz": 9.73, "highest_NQR_line_MHz": 2.05}, "Ti2": {"Vzz_1e21_V_per_m2": 1.71, "asymmetry": 0.49, "Vzz_axis": "along a", "isotope": "49Ti", "quadrupole_coupling_size_MHz": 10.2, "highest_NQR_line_MHz": 2.14}}}, "structure": {"origin_choice": 2, "cell": {"a": 4.757, "b": 6.034, "c": 5.255}, "sites": [["Zr", "2a", 0.25, 0.25, 0.1554], ["Ti", "2b", 0.25, 0.75, 0.1892], ["Ti", "4e", 0.25, 0.004, 0.659]], "relaxed_in": "r²SCAN", "starting_structure": "a calculated one from the Open Quantum Materials Database"}, "ground_state": {"method": "r²SCAN", "program": "dft", "energy_above_hull_meV_per_atom": 46, "magnetic_order": "none"}, "notes_on_the_results": {"notes": ["At Zr, a coarser mesh of k-points may change the gradient by up to a quarter, or by 0.04 × 10²¹ V/m² where it is small."]}, "run_times": {"this_property": ["r²SCAN single point with electric field gradients, 2 runs (8 atoms): 12 s (1,260 k-points) and 22 s (2,600 k-points) on 16 vCPUs (AMD EPYC)."]}}